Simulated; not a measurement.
{"formula": "Gd2InGe2", "space_group": "P4/mbm", "property": "electric field gradients and quadrupole couplings", "method": {"name": "r²SCAN", "program": "dft", "known_error": "In our tests on 74 crystals, none a known magnet or with a U, 83 quadrupole couplings lay typically 10% from the measured ones, but small ones can be far off, and in four salts with nearly degenerate d orbitals Fe's Mössbauer splittings were mostly 1.6 to 3 times too large."}, "notes": ["The gradients are for atoms at rest. Vzz is the tensor's principal value of largest size. A coupling is the size of eQVzz/h, for the isotope's tabulated quadrupole moment Q (Stone, IAEA, INDC(NDS)-0833, 2021).", "Spin–orbit coupling is left out, which can move the gradients at and beside Gd and In. In our tests it moved some heavy elements' by next to nothing, and Bi's in Bi₂Se₃ by over half.", "The gradient at Gd is less sure than the known error says: in our tests on three metals, Gd's was 0.4 to 1.6 times the measured one.", "The gradients are those of the magnetic state, whose order, uneven filling of the orbitals or slight distortion can give a site a gradient or an asymmetry that the structure's symmetry forbids. Where it makes a site's atoms differ, the largest is given. An NQR line leaves out the hyperfine field of that order, which would split it.", "The remaining notes are on the crystal's structure and ground state.", "r²SCAN can choose the wrong magnetic order in a metal."], "caution": "Some of these results are doubtful; see the notes after them.", "values": {"sites": {"Gd": {"Vzz_1e21_V_per_m2": 10.0, "asymmetry": 0.46, "isotope": "155Gd", "quadrupole_coupling_size_MHz": 308, "highest_NQR_line_MHz": 159}, "In": {"Vzz_1e21_V_per_m2": -8.46, "asymmetry": 0.0, "Vzz_axis": "along c", "isotope": "115In", "quadrupole_coupling_size_MHz": 158, "highest_NQR_line_MHz": 26.3}, "Ge": {"Vzz_1e21_V_per_m2": -11.7, "asymmetry": 0.12, "isotope": "73Ge", "quadrupole_coupling_size_MHz": 55.4, "highest_NQR_line_MHz": 9.23}}}, "structure": {"cell": {"a": 7.396, "c": 4.263}, "sites": [["Gd", "4g", 0.179, 0.679, 0], ["In", "2b", 0, 0, 0.5], ["Ge", "4h", 0.3799, 0.8799, 0.5]], "relaxed_in": "r²SCAN", "starting_structure": "a measured one from the Crystallography Open Database"}, "ground_state": {"method": "r²SCAN", "program": "dft", "energy_above_hull_meV_per_atom": 0, "magnetic_order": "antiferromagnetic"}, "notes_on_the_results": {"notes": ["By Löwdin's projections, In's p orbital along the axis of Vzz holds 0.83 electrons, and the two across it 0.61 each on average. These counts move charge from anions to cations, so they compare only between sites with like neighbours, and to about 0.03 electron. In our tests such counts followed large changes of a gradient, but not always those of about 10%.", "At Gd and Ge, a coarser mesh of k-points may change the gradient by up to a quarter, or by 0.04 × 10²¹ V/m² where it is small.", "The remaining notes are on the crystal's structure and ground state.", "Learned potentials relaxed some other structures of this formula and put them higher, and DFT didn't calculate them, so one may still be lower."]}, "run_times": {"this_property": ["r²SCAN single point with electric field gradients, 2 runs (20 atoms, spin-polarised): 58 s (192 k-points) and 1.7 min (400 k-points) on 16 vCPUs (AMD EPYC).", "r²SCAN single point (20 atoms, 192 k-points, spin-polarised): 66 s on 16 vCPUs (AMD EPYC).", "Together these used 60 vCPU-minutes."]}}